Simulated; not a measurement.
{"series": "Ions by the loss of OEt from Ga(OEt)ₙ, in the gas", "what_changes": "the number of OEt ligands, n", "about": "These values are gathered from the members' own records, and the series may have further members that aren't given here. A pair of members is compared in the methods that have both. The methods disagree on it if two put it in opposite orders, each by more than any stated margin, and it's otherwise too close to tell if one is within that margin. Signs are counted likewise. A percentage is null where the mean size is within the margin. Agreement between methods doesn't show that they're right.", "quantities": [{"quantity": "the threshold at 0 K of dissociative attachment, with the electron on what is lost, in eV", "methods_and_checks": ["A threshold is the least energy that an electron has to bring for the parts at rest, with no barrier or resonance calculated, and a negative one means that the step gives out energy. Single points in PySCF, in a triple-zeta basis with diffuse functions (quadruple zeta for CCSD(T)), on ωB97X-D3(BJ) structures, with a shared spin–orbit shift and, unless the value is vertical, zero-point energy. A member may never have been made. Each ion has the lowest form that any start reached. Other isomers weren't searched for, and may lie lower. Thresholds of attachment aren't checked against measurements."], "members": [{"member": "e⁻ + Ga(OEt) → Ga + OEt⁻", "ωB97M-V": 2.44, "PBE0-D3(BJ)": 2.41, "r²SCAN-D4": 2.42, "B2GP-PLYP-D3(BJ)": 2.54, "CCSD(T)": 2.48}, {"member": "e⁻ + Ga(OEt)2 → Ga(OEt) + OEt⁻", "ωB97M-V": -0.16, "PBE0-D3(BJ)": -0.02, "r²SCAN-D4": 0.06, "B2GP-PLYP-D3(BJ)": -0.03, "CCSD(T)": -0.08}, {"member": "e⁻ + Ga(OEt)3 → Ga(OEt)2 + OEt⁻", "ωB97M-V": 2.15, "PBE0-D3(BJ)": 2.03, "r²SCAN-D4": 1.95, "B2GP-PLYP-D3(BJ)": 2.22}], "agreement": {"margin": 0.05, "all methods": {"on_each_member's_sign": {"agree": 2, "disagree": 1}, "on_each_pair's_order": {"agree": 3, "disagree": 0}}, "PBE0-D3(BJ) against ωB97M-V": {"on_each_member's_sign": {"agree": 2, "disagree": 0, "too_close_to_tell": 1}, "on_each_pair's_order": {"agree": 3, "disagree": 0}, "mean_difference": -0.00333, "mean_absolute_difference_as_percent_of_the_mean_size": 6.1, "mean_absolute_difference_in_changes_between_members_as_percent_of_their_mean_size": 10.0}, "r²SCAN-D4 against ωB97M-V": {"on_each_member's_sign": {"agree": 2, "disagree": 1}, "on_each_pair's_order": {"agree": 3, "disagree": 0}, "mean_difference": 0.0, "mean_absolute_difference_as_percent_of_the_mean_size": 9.3, "mean_absolute_difference_in_changes_between_members_as_percent_of_their_mean_size": 16.2}, "B2GP-PLYP-D3(BJ) against ωB97M-V": {"on_each_member's_sign": {"agree": 2, "disagree": 0, "too_close_to_tell": 1}, "on_each_pair's_order": {"agree": 3, "disagree": 0}, "mean_difference": 0.1, "mean_absolute_difference_as_percent_of_the_mean_size": 6.3, "mean_absolute_difference_in_changes_between_members_as_percent_of_their_mean_size": 2.3}, "CCSD(T) against ωB97M-V": {"on_each_member's_sign": {"agree": 2, "disagree": 0}, "on_each_pair's_order": {"agree": 1, "disagree": 0}, "mean_difference": 0.06, "mean_absolute_difference_as_percent_of_the_mean_size": 4.6, "mean_absolute_difference_in_changes_between_members_as_percent_of_their_mean_size": 1.5}}}, {"quantity": "the threshold at 0 K of dissociative ionisation, in eV", "methods_and_checks": ["A threshold is the least energy that an electron has to bring for the parts at rest, with no barrier or resonance calculated, and a negative one means that the step gives out energy. Single points in PySCF, in a triple-zeta basis with diffuse functions (quadruple zeta for CCSD(T)), on ωB97X-D3(BJ) structures, with a shared spin–orbit shift and, unless the value is vertical, zero-point energy. A member may never have been made. Each ion has the lowest form that any start reached. Other isomers weren't searched for, and may lie lower. The check that follows covers only the members that are marked as within it. On 16 measured thresholds of dissociative ionisation (of halomethanes, three hydrides and three carbonyls), ωB97M-V is off by a mean of 0.25 eV (2.1%), which passes the limit of 3% that was set beforehand, as do its trends."], "members": [{"member": "e⁻ + Ga(OEt) → Ga⁺ + OEt + 2 e⁻", "note": "OEt keeps 1 imaginary mode, of up to 64i cm⁻¹, which pushing the atoms that way didn't remove.", "ωB97M-V": 9.9, "PBE0-D3(BJ)": 9.91, "r²SCAN-D4": 10.08, "B2GP-PLYP-D3(BJ)": 10.09, "CCSD(T)": 10.11}, {"member": "e⁻ + Ga(OEt)2 → Ga(OEt)⁺ + OEt + 2 e⁻", "note": "ωB97M-V is 0.43 eV from CCSD(T) for this value, so the main value is unsure. OEt keeps 1 imaginary mode, of up to 64i cm⁻¹, which pushing the atoms that way didn't remove.", "ωB97M-V": 10.18, "PBE0-D3(BJ)": 10.14, "r²SCAN-D4": 10.35, "B2GP-PLYP-D3(BJ)": 10.54, "CCSD(T)": 10.61}, {"member": "e⁻ + Ga(OEt)3 → Ga(OEt)2⁺ + OEt + 2 e⁻", "note": "OEt keeps 1 imaginary mode, of up to 64i cm⁻¹, which pushing the atoms that way didn't remove.", "ωB97M-V": 10.66, "PBE0-D3(BJ)": 10.48, "r²SCAN-D4": 10.46, "B2GP-PLYP-D3(BJ)": 10.8}], "agreement": {"margin": 0.05, "all methods": {"on_each_member's_sign": {"agree": 3, "disagree": 0}, "on_each_pair's_order": {"agree": 3, "disagree": 0}}, "PBE0-D3(BJ) against ωB97M-V": {"on_each_member's_sign": {"agree": 3, "disagree": 0}, "on_each_pair's_order": {"agree": 3, "disagree": 0}, "mean_difference": -0.07, "mean_absolute_difference_as_percent_of_the_mean_size": 0.7, "mean_absolute_difference_in_changes_between_members_as_percent_of_their_mean_size": 25.0}, "r²SCAN-D4 against ωB97M-V": {"on_each_member's_sign": {"agree": 3, "disagree": 0}, "on_each_pair's_order": {"agree": 3, "disagree": 0}, "mean_difference": 0.05, "mean_absolute_difference_as_percent_of_the_mean_size": 1.8, "mean_absolute_difference_in_changes_between_members_as_percent_of_their_mean_size": 50.0}, "B2GP-PLYP-D3(BJ) against ωB97M-V": {"on_each_member's_sign": {"agree": 3, "disagree": 0}, "on_each_pair's_order": {"agree": 3, "disagree": 0}, "mean_difference": 0.23, "mean_absolute_difference_as_percent_of_the_mean_size": 2.2, "mean_absolute_difference_in_changes_between_members_as_percent_of_their_mean_size": 28.9}, "CCSD(T) against ωB97M-V": {"on_each_member's_sign": {"agree": 2, "disagree": 0}, "on_each_pair's_order": {"agree": 1, "disagree": 0}, "mean_difference": 0.32, "mean_absolute_difference_as_percent_of_the_mean_size": 3.2, "mean_absolute_difference_in_changes_between_members_as_percent_of_their_mean_size": 78.6}}}, {"quantity": "the threshold at 0 K of dissociative attachment, with the electron on what remains, in eV", "methods_and_checks": ["A threshold is the least energy that an electron has to bring for the parts at rest, with no barrier or resonance calculated, and a negative one means that the step gives out energy. Single points in PySCF, in a triple-zeta basis with diffuse functions (quadruple zeta for CCSD(T)), on ωB97X-D3(BJ) structures, with a shared spin–orbit shift and, unless the value is vertical, zero-point energy. A member may never have been made. Each ion has the lowest form that any start reached. Other isomers weren't searched for, and may lie lower. Thresholds of attachment aren't checked against measurements."], "members": [{"member": "e⁻ + Ga(OEt) → Ga⁻ + OEt", "note": "One determinant may give only part of the spin–orbit lowering of the free Ga⁻, so thresholds that produce it may be too high. OEt keeps 1 imaginary mode, of up to 64i cm⁻¹, which pushing the atoms that way didn't remove.", "ωB97M-V": 3.81, "PBE0-D3(BJ)": 3.54, "r²SCAN-D4": 3.5, "B2GP-PLYP-D3(BJ)": 3.97, "CCSD(T)": 3.88}, {"member": "e⁻ + Ga(OEt)3 → Ga(OEt)2⁻ + OEt", "note": "OEt keeps 1 imaginary mode, of up to 64i cm⁻¹, which pushing the atoms that way didn't remove.", "ωB97M-V": 1.38, "PBE0-D3(BJ)": 1.34, "r²SCAN-D4": 1.31, "B2GP-PLYP-D3(BJ)": 1.63}], "agreement": {"margin": 0.05, "all methods": {"on_each_member's_sign": {"agree": 2, "disagree": 0}, "on_each_pair's_order": {"agree": 1, "disagree": 0}}, "PBE0-D3(BJ) against ωB97M-V": {"on_each_member's_sign": {"agree": 2, "disagree": 0}, "on_each_pair's_order": {"agree": 1, "disagree": 0}, "mean_difference": -0.155, "mean_absolute_difference_as_percent_of_the_mean_size": 6.0, "mean_absolute_difference_in_changes_between_members_as_percent_of_their_mean_size": 9.5}, "r²SCAN-D4 against ωB97M-V": {"on_each_member's_sign": {"agree": 2, "disagree": 0}, "on_each_pair's_order": {"agree": 1, "disagree": 0}, "mean_difference": -0.19, "mean_absolute_difference_as_percent_of_the_mean_size": 7.3, "mean_absolute_difference_in_changes_between_members_as_percent_of_their_mean_size": 9.9}, "B2GP-PLYP-D3(BJ) against ωB97M-V": {"on_each_member's_sign": {"agree": 2, "disagree": 0}, "on_each_pair's_order": {"agree": 1, "disagree": 0}, "mean_difference": 0.205, "mean_absolute_difference_as_percent_of_the_mean_size": 7.9, "mean_absolute_difference_in_changes_between_members_as_percent_of_their_mean_size": 3.7}}}]}